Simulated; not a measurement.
{"formula": "MnCo5Ga2", "space_group": "I4/mmm", "property": "electric field gradients and quadrupole couplings", "method": {"name": "r²SCAN", "program": "dft", "known_error": "In our tests on 74 crystals, none a known magnet or with a U, 83 quadrupole couplings lay typically 10% from the measured ones, but small ones can be far off, and in four salts with nearly degenerate d orbitals Fe's Mössbauer splittings were mostly 1.6 to 3 times too large."}, "notes": ["The gradients are for atoms at rest. Vzz is the tensor's principal value of largest size. A coupling is the size of eQVzz/h, for the isotope's tabulated quadrupole moment Q (Stone, IAEA, INDC(NDS)-0833, 2021). A site's number counts its element's sites in the structure's order.", "The gradients are those of the magnetic state, whose order, uneven filling of the orbitals or slight distortion can give a site a gradient or an asymmetry that the structure's symmetry forbids. Where it makes a site's atoms differ, the largest is given. An NQR line leaves out the hyperfine field of that order, which would split it.", "The remaining notes are on the crystal's structure and ground state.", "r²SCAN puts the magnetic metals Cr, Fe and Co too low in energy beside many of their compounds, so one that has been made can seem unstable, most of all where that element is among its competing phases.", "r²SCAN can give a metal moments that are too large, or that the real one lacks, and can choose the wrong order."], "caution": "Some of these results are doubtful; see the notes after them.", "values": {"sites": {"Mn": {"Vzz_1e21_V_per_m2": 1.07, "asymmetry": 0.0, "isotope": "55Mn", "quadrupole_coupling_size_MHz": 8.52, "highest_NQR_line_MHz": 2.55}, "Co1": {"Vzz_1e21_V_per_m2": 3.67, "asymmetry": 0.0, "isotope": "59Co", "quadrupole_coupling_size_MHz": 37.3, "highest_NQR_line_MHz": 8.0}, "Co2": {"Vzz_1e21_V_per_m2": 3.68, "asymmetry": 0.44, "isotope": "59Co", "quadrupole_coupling_size_MHz": 37.4, "highest_NQR_line_MHz": 7.85}, "Ga": {"Vzz_1e21_V_per_m2": -2.54, "asymmetry": 0.0, "Vzz_axis": "along c", "isotope": "69Ga", "quadrupole_coupling_size_MHz": 10.5, "highest_NQR_line_MHz": 5.24}}}, "structure": {"cell": {"a": 4.063, "c": 11.256}, "sites": [["Mn", "2a", 0, 0, 0], ["Co", "2b", 0, 0, 0.5], ["Co", "8g", 0, 0.5, 0.1212], ["Ga", "4e", 0, 0, 0.2492]], "relaxed_in": "r²SCAN", "starting_structure": "a calculated one from the Alexandria database"}, "ground_state": {"method": "r²SCAN", "program": "dft", "energy_above_hull_meV_per_atom": 28, "magnetic_order": "ferromagnetic"}, "notes_on_the_results": {"notes": ["By Löwdin's projections, Ga's p orbital along the axis of Vzz holds 1.00 electrons, and the two across it 0.84 each on average. These counts move charge from anions to cations, so they compare only between sites with like neighbours, and to about 0.03 electron. In our tests an imbalance of under 0.2 electron followed the gradient poorly.", "At Mn, Co1 and Co2, a coarser mesh of k-points may change the gradient by up to a quarter, or by 0.04 × 10²¹ V/m² where it is small."]}, "run_times": {"this_property": ["r²SCAN single point with electric field gradients, 2 runs (8 atoms, spin-polarised): 46 s (2,048 k-points) and 74 s (4,000 k-points) on 16 vCPUs (AMD EPYC).", "r²SCAN single point (8 atoms, 864 k-points, spin-polarised): 66 s on 4 vCPUs (AMD EPYC).", "Together these used 36 vCPU-minutes."]}}